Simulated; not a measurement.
{"material": "amorphous Ta₃₄Zr₃₀Y₂₀Sc₁₆ oxide", "nominal_atomic_percent": {"O": 66.56, "Sc": 5.35, "Ta": 11.37, "Y": 6.69, "Zr": 10.03}, "how_its_cells_were_made": "The learned potential PET-MAD-S 1.6 cooled 6 melts of about 100 atoms (starting temperature 4300 to 4500 K) at 95 to 99 K/ps, with its pressure corrected to DFT's, to 45% of their starting temperature, and then to 300 K in a few ps. VASP, in r²SCAN+rVV10 without spin, then relaxed each glass's atoms and volume at 0 K. Springs kept the hot anions from pairing. So fast a quench leaves more disorder than a real glass has, and the composition may really crystallise or unmix.", "cell": "Number 2 of 6. One cell's values scatter about the glass's.", "atoms_in_the_cell": {"O": 67, "Sc": 6, "Ta": 11, "Y": 7, "Zr": 10}, "structure": {"method": "A learned potential's quench, last relaxed in r²SCAN+rVV10 by our DFT code.", "cubic_cell_side_angstrom": 10.856, "positions_angstrom": {"O": [[2.71, 3.22, 7.53], [3.24, 2.76, 4.95], [5.55, 8.88, 2.99], [10.21, 2.11, 2.66], [8.49, 3.38, 5.91], [5.49, 8.78, 6.84], [1.67, 4.65, 10.05], [10.56, 1.13, 9.89], [6.13, 7.0, 0.59], [1.52, 8.71, 10.84], [10.83, 4.14, 7.97], [6.92, 10.13, 4.97], [6.27, 6.2, 3.42], [0.73, 7.27, 5.65], [0.7, 2.71, 0.54], [2.78, 8.41, 7.25], [1.54, 0.1, 5.29], [5.77, 3.68, 6.09], [4.1, 10.06, 1.15], [3.42, 0.65, 6.77], [3.8, 5.03, 0.29], [8.43, 1.57, 8.44], [2.83, 2.31, 2.15], [9.83, 6.52, 7.48], [8.68, 8.42, 6.16], [1.05, 7.1, 8.97], [3.09, 5.26, 2.91], [2.24, 7.8, 3.53], [5.53, 9.44, 9.4], [8.96, 3.36, 0.64], [7.8, 5.92, 5.84], [5.91, 6.57, 8.69], [2.7, 10.68, 9.45], [4.81, 6.4, 6.03], [1.31, 6.2, 1.35], [7.94, 4.34, 8.42], [2.21, 5.31, 5.49], [10.49, 5.01, 5.47], [7.77, 2.92, 3.47], [10.73, 9.43, 4.25], [0.69, 4.34, 3.05], [5.67, 3.52, 9.17], [3.67, 7.86, 9.6], [6.45, 4.63, 0.99], [8.53, 6.22, 10.33], [8.31, 8.11, 3.71], [0.48, 2.24, 4.92], [8.0, 1.03, 0.78], [9.51, 0.27, 6.25], [0.32, 9.62, 8.22], [0.17, 0.09, 1.49], [0.67, 1.5, 7.63], [2.17, 10.34, 2.78], [5.56, 1.7, 1.9], [10.66, 6.86, 3.28], [9.58, 8.16, 0.79], [8.78, 9.86, 8.98], [2.87, 2.34, 10.15], [6.11, 0.86, 7.56], [8.75, 5.24, 3.54], [3.81, 9.3, 4.81], [5.02, 0.81, 4.25], [8.92, 0.09, 3.38], [3.82, 7.55, 1.47], [3.34, 5.64, 8.02], [5.24, 3.93, 3.34], [6.77, 9.65, 0.73]], "Sc": [[1.84, 8.96, 5.39], [1.1, 5.96, 7.21], [0.92, 2.82, 9.27], [3.86, 4.48, 6.18], [6.84, 2.74, 7.54], [7.21, 2.9, 1.56]], "Ta": [[5.23, 8.72, 0.22], [3.65, 9.04, 2.89], [2.0, 9.11, 8.95], [9.84, 1.7, 0.8], [4.32, 2.3, 3.32], [4.54, 7.34, 7.68], [8.83, 9.89, 4.99], [9.88, 0.39, 8.15], [1.47, 5.95, 3.84], [9.25, 4.74, 7.15], [2.0, 1.76, 6.21]], "Y": [[6.78, 10.78, 2.66], [6.39, 7.82, 4.97], [0.4, 8.57, 1.95], [9.74, 7.86, 9.45], [8.28, 6.77, 1.84], [7.04, 0.09, 9.65], [2.3, 0.56, 0.63]], "Zr": [[6.88, 5.34, 9.94], [4.92, 5.75, 1.97], [9.54, 6.9, 5.03], [0.34, 0.51, 3.6], [1.88, 4.12, 1.33], [5.12, 10.71, 6.15], [3.71, 3.86, 9.32], [9.83, 3.51, 4.08], [6.95, 4.48, 4.57], [2.3, 6.6, 10.55]]}}, "density": {"method": "The volume that VASP's r²SCAN+rVV10 gave after the learned potential's quench.", "known_error": "It was 4% from the measured density (root mean square) in 45 oxide glasses and dense films.", "g_per_cm3": 6.32}, "thermal_conductivity": {"method": "Calculated by the harmonic theory of Allen and Feldman, in r²SCAN+rVV10 without spin, by our plane-wave PAW DFT code. That relaxed the cell's atoms again at its volume, to 0.003 eV/Å, and found its force constants by perturbation theory, at 500 eV and Γ. They were interpolated to 4×4×4 wavevectors, with the long-ranged forces of the Born charges. A mode's diffusivity sums its couplings to the others by the heat flux, and we gave that sum's delta function a Gaussian's standard deviation of 1.1 meV, which is four spacings of the lower half of the modes. The modes have Bose–Einstein statistics, and the structure is frozen at every temperature. Anharmonicity, the long free paths of sound waves, any electrons' heat and a film's interfaces are left out.", "known_error": "It usually reads low, and it failed its check on films. For about 55 bulk oxide glasses at room temperature, it gave a median 0.8 of the measured value, and 0.65 to 1.1 for eight in ten. About a quarter of those were measured as diffusivities, which we multiplied by our own heat capacities. For 19 oxide and nitride films the median was 0.8 too, but that range was 0.5 to 1.6, and it predicted the changes between one laboratory's films no better than assuming none. In–Zn and In–Ga–Zn oxides read 0.45 to 0.75, and no oxide of Hf or Zr could be checked. Other temperatures are nearly unchecked, and the cold values can be much lower still, as Si₃N₄'s was at 100 K.", "at_300_k_w_per_m_k": 0.895, "along_x_y_and_z_at_300_k_w_per_m_k": [0.912, 0.87, 0.904], "by_temperature_w_per_m_k": {"100 K": 0.434, "150 K": 0.612, "200 K": 0.74, "250 K": 0.831, "300 K": 0.895, "400 K": 0.975, "500 K": 1.02, "600 K": 1.05}}, "dielectric_response": {"method": "Perturbation theory in r²SCAN+rVV10 by our DFT code, on a shifted 2×2×2 mesh, with the ions' part from the harmonic modes at Γ. One soft mode can dominate that part in a cell.", "known_error": "These weren't themselves checked against measurements. In 356 oxide cells both constants were a median 2% above those of a method in VASP, whose static constant erred by about 25% against measured oxides. That one was 1.6 to 1.8 times too high for five of nine films with much La or Zr, and only 0.4 to 0.6 of the four highest measured constants, those of Nb₂O₅, SrTa₂O₆, LaLuO₃ and a bismuth borate.", "electronic_dielectric_constant": 4.47, "static_dielectric_constant": 20.3, "mean_born_charges_e": {"O": -2.49, "Sc": 3.87, "Ta": 5.96, "Y": 3.98, "Zr": 5.05}}, "run_times": ["r²SCAN+rVV10 relaxation, perturbation theory with a field and Allen–Feldman sums in our DFT code (101 atoms): 868 s on 16 vCPUs (AMD EPYC)."]}